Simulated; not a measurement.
{"formula": "Hf2Zr2C3", "space_group": "C2/m", "property": "electron–phonon coupling and superconductivity", "method": {"name": "Harmonic phonons and their coupling to the electrons by linear response in r²SCAN, without spin–orbit coupling, and then the isotropic Eliashberg equations, with an assumed μ* of 0.13, the conventional value (arXiv:cond-mat/9604124), which we take at the phonons' root mean square energy", "program": "dft", "known_error": "In our tests on 39 superconductors it gave 0.3 to 5.5 times the measured transition temperature, and typically 1.3 times, on 20 its λ was typically 1.5 times the value inferred from experiment, and a few metals that hardly superconduct, or don't, got transitions of up to 12 K."}, "notes": ["The mesh of phonons stands for a supercell 11 Å wide. The electrons' smearing of 0.4 eV, with which the phonons were calculated, can hide a weak charge-density wave. For the sums over the Fermi surface, the phonons and their coupling were interpolated onto a much denser mesh.", "The anisotropic transition temperature is from equations that let the gap vary over the Fermi surface, and follow the density of states away from the Fermi level.", "With an eighth of the points on the mesh for the Fermi surface, λ comes out within 1%. The full mesh's density of states is within 3% of the converged one. The phonons' own mesh wasn't refined. At q = (0, 0, 0.5), q = (0.5, 0.5, 0) and q = (1, 0, −0.5) in the reciprocal axes of the cell that is given, where a distortion would double the primitive cell, the phonons are merely interpolated, so an instability there could be missed.", "A transition temperature of zero means that none was found down to 0.1 K."], "values": {"electron_phonon_coupling_lambda": 0.33, "lambda_by_the_element_that_moves": {"Hf": 0.09, "Zr": 0.1, "C": 0.13}, "three_lowest_branches_share_of_lambda_percent": 15, "most_strongly_coupled_share_of_the_zone_that_gives_half_of_lambda_percent": 45, "superconducting_temperature_K": 0.0, "superconducting_temperature_at_other_mu_star_K": {"0.10": 0.35, "0.16": 0}, "superconducting_temperature_anisotropic_K": 0.12, "sommerfeld_coefficient_with_phonon_enhancement_mJ_per_K2_per_mol_of_formula_units": 7.1, "states_of_both_spins_at_fermi_level_per_eV_per_atom": 0.32, "plasma_energy_eV": 3.7, "root_mean_square_fermi_speed_1e6_m_per_s": 0.49, "coupling_weighted_logarithmic_mean_phonon_energy_meV": 33, "coupling_weighted_root_mean_square_phonon_energy_meV": 46, "lambda_times_mean_square_phonon_energy_meV2": 690, "phonon_energy_below_which_half_of_lambda_lies_meV": 28, "highest_phonon_energy_meV": 79}, "structure": {"cell": {"a": 10.911, "b": 3.314, "c": 5.735, "beta": 99.52}, "sites": [["Hf", "4i", 0.3741, 0, 0.1098], ["Zr", "4i", 0.1329, 0, 0.3683], ["C", "2a", 0, 0, 0], ["C", "4i", 0.2508, 0, 0.7507]], "relaxed_in": "r²SCAN", "starting_structure": "a calculated one from the Alexandria database"}, "ground_state": {"method": "r²SCAN", "program": "dft", "energy_above_hull_meV_per_atom": 20, "magnetic_order": "none"}, "run_times": {"this_property": ["r²SCAN single point, 2 runs (7 atoms): 6 s (96 k-points) and 17 s (960 k-points) on 4 vCPUs (Intel Xeon 6975P-C).", "r²SCAN relaxation (7 atoms, 432 k-points, 4 steps): 34 s on 4 vCPUs (Intel Xeon Platinum 8488C).", "r²SCAN DFPT electron–phonon coupling with its ground state, Boltzmann resistivity and Eliashberg equations (7 atoms, 324 k-points, 12-point q-mesh, 6,144-point fine k- and q-mesh): 78 min on 60 vCPUs (Intel Xeon).", "Together these used 79 vCPU-hours."]}}